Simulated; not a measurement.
{"formula": "NiRhZn6", "space_group": "Fmmm", "property": "orbital make-up of the electronic states", "method": {"name": "r²SCAN, with Löwdin's projections of the states", "program": "our DFT code", "known_error": "In our tests on 61 crystals, our DFT code and VASP agreed within 0.05 eV on a centre and 1 point on a share nine times in ten, but another choice of orbitals often changes a share by 10 to 60% of itself, and typically moves a centre by 0.1 eV, or by 0.3 for an early metal's d and 0.7 for a metal's p."}, "notes": ["Our DFT code projects the states on free atoms' orbitals, made orthogonal by Löwdin's method, and our own script averages over energy, so counts and shares are approximate.", "A shell's centre is the mean energy of the middle 80% of its filled states, over all its element's atoms, and its marks are the means around their 10% and 90% points. Its count includes its share of the bonds, so a formally empty shell has one too.", "In our tests against measurement (in arXiv:1505.05245 and arXiv:2007.11150), r²SCAN put the d states of Zn and Cd 1.6 to 3.2 eV too high.", "Energies are from the Fermi level, and states are counted down to −12 eV, or −17 for Zn 3d. A shell may have gaps between its marks, so its centre is a mean and needn't be a level. Weight in a distant band can pull a mark far out, and the centre too.", "Densities of states are of both spins, and are converged to about 5%, except beside narrow peaks and in dips. Those at the Fermi level are averaged over about 0.1 eV, so beside a steep edge they take in its tail."], "caution": "Some of these results are doubtful; see the notes after them.", "values": {"filled_shells": {"Ni 3d": {"electrons_per_atom": 9.1, "centre_eV": -1.66, "lower_mark_eV": -3.1, "upper_mark_eV": -0.8}, "Rh 4d": {"electrons_per_atom": 8.9, "centre_eV": -2.45, "lower_mark_eV": -5.1, "upper_mark_eV": -0.9}, "Zn 3d": {"electrons_per_atom": 10.0, "centre_eV": -7.76, "lower_mark_eV": -8.4, "upper_mark_eV": -7.1}}, "states_at_the_fermi_level_per_eV_per_atom": 0.34, "mean_states_per_eV_per_atom_in_ranges_from_the_fermi_level": {"−1.5 to 0 eV": 0.71, "−0.3 to 0 eV": 0.34, "0 to 0.3 eV": 0.35, "0 to 1.5 eV": 0.31}, "shares_at_the_fermi_level_percent": {"Rh 4d": 19, "Ni 3d": 18, "Zn 3d": 2, "the rest": 60}, "states_at_the_fermi_level_per_eV_per_atom_of_its_element": {"Ni 3d": 0.5, "Rh 4d": 0.52, "Zn 3d": 0.009}}, "structure": {"cell": {"a": 5.482, "b": 7.227, "c": 10.677}, "sites": [["Ni", "4a", 0, 0, 0], ["Rh", "4b", 0, 0, 0.5], ["Zn", "8i", 0, 0, 0.248], ["Zn", "16j", 0.25, 0.25, 0.1187]], "relaxed_in": "r²SCAN", "starting_structure": "a calculated one from the Alexandria database"}, "ground_state": {"method": "r²SCAN", "program": "our DFT code", "energy_above_hull_meV_per_atom": 97, "magnetic_order": "none"}, "notes_on_the_results": {"notes": ["Within 1.5 eV of the Fermi level the density of states, per eV and atom and averaged over about 0.1 eV, is highest (1.15) at −1.15 eV. Within 1.5 eV of the Fermi level it is lowest (0.24) at the upper end of that range.", "The rest of the states lies in shells that aren't named, such as most elements' outer s, or in no orbital, as between the atoms. At the Fermi level it is so large that the named shells are a poor description. Most metals' empty p shells aren't projected on, so their neighbours' counts and shares take in part of that weight."]}, "run_times": {"this_property": ["Our DFT code, r²SCAN single point with density of states (8 atoms, 9×9×9 k-mesh, 16×16×16 k-mesh for the density of states): 22 s on 16 vCPUs (AMD EPYC)."]}}